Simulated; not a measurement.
{"formula": "CaTb2Te4", "space_group": "P2/m", "property": "band gap", "method": {"name": "HSE06, without phonons or spin–orbit coupling, but for the values that name the coupling", "program": "our DFT code", "known_error": "In our tests on six semiconductors with 4f electrons in the core, HSE06's gap was narrower than the measured one, mostly an edge of absorption, by 0.35 eV on average and by up to 0.6."}, "notes": ["Real 4f levels can lie within the gap, and absorb light below it.", "The remaining notes are on the crystal's structure and ground state.", "Tb is calculated as trivalent, with its 4f electrons held in the core, so their moment and levels are left out. Its PAW file is pslibrary's, regenerated with an added f projector that was set by agreement with VASP.", "The ground state's values with spin–orbit coupling are our DFT code's without it, plus the changes that VASP finds in r²SCAN, since our DFT code can't add it with our PAW files that hold 4f electrons in the core."], "caution": "The crystal's structure or ground state is in some doubt; see the notes after the results.", "values": {"band_gap_eV": 1.14, "gap_type": "direct", "valence_top_at": "Γ", "conduction_bottom_at": "Γ", "least_direct_gap_eV": 1.14, "band_gap_with_spin_orbit_eV": 0.84, "least_direct_gap_with_spin_orbit_eV": 0.84}, "structure": {"cell": {"a": 7.511, "b": 4.389, "c": 7.654, "beta": 108.13}, "sites": [["Ca", "1a", 0, 0, 0], ["Tb", "1f", 0, 0.5, 0.5], ["Tb", "1g", 0.5, 0, 0.5], ["Te", "2m", 0.2475, 0, 0.7415], ["Te", "2n", 0.2597, 0.5, 0.2522]], "relaxed_in": "r²SCAN+rVV10", "starting_structure": "a calculated one, made by putting other elements into a structure from the Materials Project or the Crystallography Open Database and relaxing it with the learned potential PET-OMat"}, "ground_state": {"method": "r²SCAN+rVV10", "program": "our DFT code", "energy_above_hull_meV_per_atom": 14, "band_gap_eV": 0.81, "band_gap_with_spin_orbit_eV": 0.51, "magnetic_order_without_4f_moments": "none"}, "notes_on_the_results": {"notes": ["The gap with spin–orbit coupling is HSE06's, less the 0.30 eV that the coupling takes from the gap in VASP's r²SCAN on this structure. That is only an estimate, and may be too wide, since VASP's band edges weren't searched for. The least direct gap with it is estimated in the same way. The coupling can't be added in our DFT code, since our PAW files with 4f electrons in the core are only scalar-relativistic.", "The remaining notes are on the crystal's structure and ground state.", "Learned potentials relaxed some other structures of this formula and put them higher, and DFT didn't calculate them, so one may still be lower.", "The ground state's band edges weren't searched for again with spin–orbit coupling, so its gap with that may be too wide."]}, "run_times": {"this_property": ["Our DFT code, HSE06 single point with band energies (7 atoms, 54 k-points, bands at 3 k-points): 65 s on 16 vCPUs (AMD EPYC)."]}}